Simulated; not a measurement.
{"formula": "InP", "crystal": "InP", "space_group": "F-43m", "property": "how much a point defect lowers the lattice thermal conductivity", "of": {"defect": "Fe on In's site", "site": "4a (0, 0, 0)", "charge": 0, "unpaired_electrons": 5, "guest's_distance_from_that_site_in_r²SCAN_Å": 0.0, "masses_amu": {"Fe": 55.8, "In": 114.8}, "1e20_per_cm3_as_percent_of_the_atoms": 0.26}, "series": ["Defects on In's site in InP, at a charge of 0, as scatterers of heat", "Fe on In's site in InP, at each charge, as a scatterer of heat", "Fe on In's site in different crystals, at a charge of 0, as a scatterer of heat"], "method": {"programs": "VASP 6.6.1 for the forces, phono3py 4.13 for three-phonon scattering and the Boltzmann equation, FourPhonon 1.3 for four-phonon scattering, and our own scripts for the sum over the three lowest branches, isotope scattering (by Tamura's formula), relaxations, force constants and T-matrix", "steps": ["The defect's spin and starting structure were taken from a separate search of ours in VASP, among several structures. By that search's energies in r²SCAN+rVV10, set against HSE06's band edges, this is its stable charge for Fermi levels from 0 to 0.92 eV above the valence-band top, in a gap of 1.42 eV.", "It was relaxed in r²SCAN in supercells of 64 and 216 sites, and from r²SCAN's structure in HSE06 and in PBEsol in 64, each at that method's own lattice constants, with its spin held. Since one k-point can distort a defect in the small supercell, r²SCAN relaxed it there with 4 symmetric ones, and the force that one alone then leaves was taken out of the other two methods' relaxations. Its distances and stretching constants are given for the large supercell in r²SCAN, and for the small one in the other two. ", "In each of those, force constants were calculated for the guest and its first neighbours, and for any far-moved or spin-bearing atoms and their neighbours, by moves of ±0.02 Å, with symmetry used for equivalent atoms. In r²SCAN's small supercell that was done for the nearest 17 atoms, out to about the second neighbours, and every method takes the outer ones' part from there. HSE06 and PBEsol take the change from the small supercell to the large one from r²SCAN. Further out, to about 12 Å, the change in the force constants comes from the defect's strain and the pure crystal's third-order constants.", "Each phonon's rate of scattering is the T-matrix's, which holds to all orders for one defect in an endless crystal (after Mingo and others, 2010). It's averaged over the defect's orientations, multiplied by the concentration, and added to the phonon's other rates. A rate that is given for a frequency is a weighted mean over the phonons within about 12% of it, each scaled to it as the fourth power (or within about 20% and as the square, for the pure crystal's). So near a sharp resonance it can be far from the rate at that very frequency. Mass and bonds interfere, so their separate parts don't add up to the whole. A resonance here is a frequency at which one scattering channel's phase shift rises through an odd multiple of π/2, where that channel scatters as strongly as it can. It may be sharp or very broad, and is counted only if the shift goes on by at least 0.1π before it falls back. The shifts are found with the crystal's spectrum smoothed over about 0.2% of its highest frequency, so a resonance that needs a sharper feature of that spectrum, such as a flat band's edge, isn't counted. In 200 tests on coarser grids of frequencies and wavevectors, 96% gave the same result within 3%. In the others the lowest resonance moved by up to 60%, or was found on only one grid.", "The pure crystal was relaxed in each method, at 0 K and with no thermal expansion. HSE06's was relaxed in r²SCAN with the hybrid's change in the forces and stress added, as found in a supercell of 64 atoms.", "Its harmonic force constants come from moving each atom by ±0.02 Å, in r²SCAN in a supercell of 216 atoms. HSE06's and PBEsol's are those, plus the method's own difference from r²SCAN in 64 atoms. Each supercell has one k-point, away from Γ, and a cutoff of 420 eV. The host's In has its d shell in the PAW core. The dipoles' long-range part has VASP's Born charges in PBEsol, and the electronic permittivity in r²SCAN from our DFT code. It's multiplied by 1.01 in HSE06 and 0.87 in PBEsol, as fitted to their distant force constants.", "Its third- and fourth-order constants were fitted to the forces in small, randomly shaken supercells, in r²SCAN and in PBEsol. HSE06 has no fit of its own. It takes r²SCAN's, with the third order multiplied by 1.04, the ratio of the two methods' cubic forces in one shaken supercell.", "The conductivity is the lattice's alone, with three-phonon, four-phonon and natural isotope scattering, and is a mean over directions unless one is named. Relaxation times were summed over a mesh of 29,791 wavevectors, except in the three lowest branches, which our own script summed over 6,000 distinct ones that crowd towards Γ. There the three- and four-phonon rates are interpolated, with the three-phonon ones near Γ calculated on meshes two and four times as fine. For longer waves than were calculated, both are taken to fall as the square of the frequency. What the full solution of the Boltzmann equation adds to the relaxation times' result was taken from a mesh of 9,261 wavevectors, and the tunnelling between branches was added."], "known_error": "This method missed our pass mark against measurements at 300 K. For 11 impurities that give few free carriers, r²SCAN's added thermal resistivity is typically off by a factor of 1.6, either way, where the mark was 1.5. The worst three are off by 2.5 to 3, and the conductivity itself typically by 22%. Of 21 pairs of their samples that differ clearly, 15 are in the right order. A twelfth impurity gave no result. The change in the force constants is cut off beyond the nearest atoms, in every method alike. Against r²SCAN's own forces for a frozen sound wave, on ten dopants, that put the bonds' part of the scattering off by about 10% in the middle of the acoustic band, and by a typical factor of 1.5 (2.7 at worst) at the lowest frequencies tested, either way. Against published calculations of 12 defects, r²SCAN's added resistivity is within 40% for nine. For three shallow dopants it's about two to four times smaller than theirs, which we haven't explained."}, "results": {"r²SCAN": {"mean_conductivity_at_300_K_W_per_m_K": {"pure": 63.4, "1e17 per cm³": 63.4, "1e18 per cm³": 62.7, "1e19 per cm³": 57.4, "1e20 per cm³": 36.4, "1e21 per cm³": 15.4}, "defects_per_cm3_that_lower_it_by": {"a tenth": 1.1e+19, "half": 1.5e+20}, "with_1e20_defects_per_cm3": {"fall_at_300_K_percent": 43, "added_thermal_resistivity_at_300_K_m_K_per_kW": 12, "conductivity_at_300_K_with_part_of_the_scattering_W_per_m_K": {"the change of mass alone": 41.7, "the change of the bonds alone": 47.3}, "other_conductivities_W_per_m_K": {"at 200 K": {"pure": 114, "with_defects": 52.3}, "at 400 K": {"pure": 41.8, "with_defects": 27.6}, "at 600 K": {"pure": 23.1, "with_defects": 17.9}, "with boundaries that limit free paths to 20 nm, at 300 K": {"pure": 5.05, "with_defects": 4.02}, "with boundaries that limit free paths to 100 nm, at 300 K": {"pure": 14.2, "with_defects": 9.58}, "with boundaries that limit free paths to 1000 nm, at 300 K": {"pure": 36.9, "with_defects": 21.6}}, "below_which_half_of_the_heat_is_carried_by_relaxation_times_at_300_K": {"frequency_THz": {"pure": 1.5}, "free_path_nm": {"pure": 620}}, "mean_scattering_rates_of_phonons_at_300_K_per_ns": {"0.5 THz": {"by_the_defects": 0.025, "by_their_mass_alone": 0.013, "by_their_bonds_alone": 0.011, "in_the_pure_crystal": 1.2}, "1 THz": {"by_the_defects": 0.59, "by_their_mass_alone": 0.26, "by_their_bonds_alone": 0.28, "in_the_pure_crystal": 5.0}, "1.5 THz": {"by_the_defects": 4.8, "by_their_mass_alone": 2.0, "by_their_bonds_alone": 2.5, "in_the_pure_crystal": 5.9}, "2 THz": {"by_the_defects": 25, "by_their_mass_alone": 12, "by_their_bonds_alone": 20, "in_the_pure_crystal": 20}}}, "lowest_resonance": {"frequency_THz": 2.4}, "the_guest's_neighbours": [{"to": "4 P", "distance_Å": 2.37, "stretching_constant_eV_per_Å2": 4.6}], "In's_neighbours_in_the_pure_crystal": [{"to": "4 P", "distance_Å": 2.58, "stretching_constant_eV_per_Å2": 5.6}], "principal_stiffnesses_against_moving_that_atom_alone_eV_per_Å2": {"Fe": [8.4, 8.4, 8.4], "In in the pure crystal": [9.1, 9.1, 9.1]}}, "HSE06": {"mean_conductivity_at_300_K_W_per_m_K": {"pure": 70.2, "1e17 per cm³": 70.1, "1e18 per cm³": 69.4, "1e19 per cm³": 63.7, "1e20 per cm³": 40.5, "1e21 per cm³": 16.8}, "defects_per_cm3_that_lower_it_by": {"a tenth": 1.1e+19, "half": 1.5e+20}, "with_1e20_defects_per_cm3": {"fall_at_300_K_percent": 42, "added_thermal_resistivity_at_300_K_m_K_per_kW": 10, "conductivity_at_300_K_with_part_of_the_scattering_W_per_m_K": {"the change of mass alone": 45.9, "the change of the bonds alone": 54.2}, "other_conductivities_W_per_m_K": {"at 200 K": {"pure": 124, "with_defects": 57.8}, "at 400 K": {"pure": 46.4, "with_defects": 30.7}, "at 600 K": {"pure": 26.5, "with_defects": 20.4}, "with boundaries that limit free paths to 20 nm, at 300 K": {"pure": 5.17, "with_defects": 4.17}, "with boundaries that limit free paths to 100 nm, at 300 K": {"pure": 14.8, "with_defects": 10.2}, "with boundaries that limit free paths to 1000 nm, at 300 K": {"pure": 39.8, "with_defects": 23.6}}, "below_which_half_of_the_heat_is_carried_by_relaxation_times_at_300_K": {"frequency_THz": {"pure": 1.6}, "free_path_nm": {"pure": 690}}, "mean_scattering_rates_of_phonons_at_300_K_per_ns": {"0.5 THz": {"by_the_defects": 0.023, "by_their_mass_alone": 0.012, "by_their_bonds_alone": 0.011, "in_the_pure_crystal": 1.1}, "1 THz": {"by_the_defects": 0.47, "by_their_mass_alone": 0.23, "by_their_bonds_alone": 0.24, "in_the_pure_crystal": 4.9}, "1.5 THz": {"by_the_defects": 3.3, "by_their_mass_alone": 1.6, "by_their_bonds_alone": 1.6, "in_the_pure_crystal": 4.6}, "2 THz": {"by_the_defects": 17, "by_their_mass_alone": 9.4, "by_their_bonds_alone": 11, "in_the_pure_crystal": 17}}}, "lowest_resonance": {"frequency_THz": 2.5}, "the_guest's_neighbours": [{"to": "4 P", "distance_Å": 2.4, "stretching_constant_eV_per_Å2": 4.6}], "In's_neighbours_in_the_pure_crystal": [{"to": "4 P", "distance_Å": 2.56, "stretching_constant_eV_per_Å2": 5.8}], "principal_stiffnesses_against_moving_that_atom_alone_eV_per_Å2": {"Fe": [8.4, 8.4, 8.4], "In in the pure crystal": [9.4, 9.4, 9.4]}}, "PBEsol": {"mean_conductivity_at_300_K_W_per_m_K": {"pure": 52.4, "1e17 per cm³": 52.4, "1e18 per cm³": 51.8, "1e19 per cm³": 47.1, "1e20 per cm³": 29.5, "1e21 per cm³": 13.1}, "defects_per_cm3_that_lower_it_by": {"a tenth": 9.8e+18, "half": 1.4e+20}, "with_1e20_defects_per_cm3": {"fall_at_300_K_percent": 44, "added_thermal_resistivity_at_300_K_m_K_per_kW": 15, "conductivity_at_300_K_with_part_of_the_scattering_W_per_m_K": {"the change of mass alone": 36.0, "the change of the bonds alone": 35.9}, "other_conductivities_W_per_m_K": {"at 200 K": {"pure": 97.6, "with_defects": 43.0}, "at 400 K": {"pure": 34.2, "with_defects": 22.3}, "at 600 K": {"pure": 18.5, "with_defects": 14.3}, "with boundaries that limit free paths to 20 nm, at 300 K": {"pure": 4.65, "with_defects": 3.65}, "with boundaries that limit free paths to 100 nm, at 300 K": {"pure": 12.4, "with_defects": 8.19}, "with boundaries that limit free paths to 1000 nm, at 300 K": {"pure": 30.6, "with_defects": 17.5}}, "below_which_half_of_the_heat_is_carried_by_relaxation_times_at_300_K": {"frequency_THz": {"pure": 1.4}, "free_path_nm": {"pure": 630}}, "mean_scattering_rates_of_phonons_at_300_K_per_ns": {"0.5 THz": {"by_the_defects": 0.039, "by_their_mass_alone": 0.015, "by_their_bonds_alone": 0.022, "in_the_pure_crystal": 1.5}, "1 THz": {"by_the_defects": 1.1, "by_their_mass_alone": 0.32, "by_their_bonds_alone": 0.68, "in_the_pure_crystal": 4.5}, "1.5 THz": {"by_the_defects": 9.7, "by_their_mass_alone": 2.9, "by_their_bonds_alone": 6.9, "in_the_pure_crystal": 9.6}, "2 THz": {"by_the_defects": 45, "by_their_mass_alone": 20, "by_their_bonds_alone": 42, "in_the_pure_crystal": 27}}}, "lowest_resonance": {"frequency_THz": 2.8}, "the_guest's_neighbours": [{"to": "4 P", "distance_Å": 2.32, "stretching_constant_eV_per_Å2": 4.8}], "In's_neighbours_in_the_pure_crystal": [{"to": "4 P", "distance_Å": 2.57, "stretching_constant_eV_per_Å2": 5.6}], "principal_stiffnesses_against_moving_that_atom_alone_eV_per_Å2": {"Fe": [8.9, 8.9, 8.9], "In in the pure crystal": [8.9, 8.9, 8.9]}}}, "agreement": "At 300 K, 1e20 of these defects per cm³ lower the mean conductivity by 43% in r²SCAN, 42% in HSE06 and 44% in PBEsol. So the methods roughly agree on the added resistivity, whose largest value is 1.42 times the smallest. Beside that of the In that it replaces, the guest's mean stiffness is 7% lower in r²SCAN, 10% lower in HSE06 and the same in PBEsol. In r²SCAN and HSE06 the change of mass alone scatters more than that of the bonds; in PBEsol the changes of mass and of the bonds scatter about equally. The lowest resonance is at 2.4 THz in r²SCAN, 2.5 THz in HSE06 and 2.8 THz in PBEsol.", "structure": {"host": {"cell_in_Å": {"r²SCAN": {"a": 5.947}, "HSE06": {"a": 5.922}, "PBEsol": {"a": 5.932}}, "sites_in_r²SCAN": [["In", "4a", 0.0, 0.0, 0.0], ["P", "4c", 0.25, 0.25, 0.25]], "starting_structure": "a measured one from the Crystallography Open Database"}, "the_guest's_place_in_r²SCAN_as_fractions_of_the_cell": [0.0, 0.0, 0.0], "nearby_atoms_in_r²SCAN_in_Å_from_the_guest_with_x_along_a_and_y_in_the_plane_of_a_and_b": [["Fe", 0.0, 0.0, 0.0], ["P", 1.37, 1.37, 1.37], ["P", -1.37, -1.37, 1.37], ["P", -1.37, 1.37, -1.37], ["P", 1.37, -1.37, -1.37], ["In", -0.01, 2.93, -2.93], ["In", 2.93, -0.01, -2.93], ["In", 2.93, 2.93, 0.01], ["In", -2.93, -2.93, 0.01], ["In", -2.93, 0.0, -2.93], ["In", 2.93, 0.0, 2.93], ["In", -0.01, -2.93, 2.93], ["In", 2.93, -2.93, 0.0], ["In", 0.0, -2.93, -2.93], ["In", -2.93, 2.93, 0.0], ["In", -2.93, -0.01, 2.93], ["In", 0.0, 2.93, 2.93]]}, "notes": {"on all the methods": ["These values are for this defect alone, spread at random, with no clusters or precipitates. The higher concentrations may be far more than the crystal can dissolve.", "Scattering by the defect's spin, or by its hopping between equivalent distortions, is left out.", "Spin–orbit coupling is left out.", "In r²SCAN, the added resistivity at 1e20 per cm³ changes by 1.4% without the finest mesh of wavevectors, by relaxation times, and by 7.5% if the second neighbours' own force constants come from the strain alone.", "The pure crystal's own force constants and scattering rates were calculated once beforehand, in 161 core-hours, which the runs below leave out."], "on PBEsol": ["Left free, it lost some of the symmetry of r²SCAN's structure in the small supercell, but gained under 1 meV by that. The single k-point lacks that symmetry too and is the likely cause, so it was relaxed again with the symmetry held, and that is the structure used."]}, "run_times": ["r²SCAN relaxation in VASP, 2 runs (64 to 216 atoms): 703 to 3,057 s each on 32 vCPUs (AMD EPYC, Intel Xeon).", "r²SCAN relaxation in VASP (64 atoms): 240 s on 16 vCPUs (AMD EPYC).", "r²SCAN force constants in VASP (64 atoms): 1,023 s on 16 vCPUs (Intel Xeon).", "the change in the force constants, and the supercell's stability, 4 runs: 1 to 2 s each on 4 vCPUs (AMD EPYC).", "r²SCAN force constants in VASP, 2 runs (216 atoms): 3,462 to 4,659 s each on 32 vCPUs (AMD EPYC).", "the T-matrix, and the Boltzmann equation in phono3py, 3 runs: 367 to 377 s each on 16 vCPUs (AMD EPYC).", "the scattering's phase shifts, for any resonances, 3 runs: 72 to 97 s each on 16 vCPUs (AMD EPYC).", "HSE06 relaxation in VASP (64 atoms): 744 s on 32 vCPUs (AMD EPYC).", "HSE06 single point, with the orbitals' phases, in VASP (64 atoms): 464 s on 32 vCPUs (AMD EPYC).", "HSE06 force constants in VASP (64 atoms): 2,364 s on 32 vCPUs (Intel Xeon).", "PBEsol relaxation in VASP, 2 runs (64 atoms): 171 to 217 s each on 16 vCPUs (AMD EPYC, Intel Xeon).", "PBEsol force constants in VASP (64 atoms): 506 s on 16 vCPUs (AMD EPYC)."]}